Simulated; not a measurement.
{"formula": "La2YAg", "space_group": "P4mm", "property": "magnetic ground state among collinear orders", "method": {"name": "r²SCAN", "program": "dft", "known_error": "On metals with no moment on V to Ni or in an f shell in our tests, it told rightly whether a magnet has a net moment or is an antiferromagnet in 4 of 7, gave moments to 7 of 18 that have no magnetic order, and made weak magnets' moments several times too large. Its competing phases and elements may have used any of our builds. Put on one zero, their energies agreed within 0.13 meV per atom in nine of ten, but about one magnetic run in fifty ended in another state."}, "notes": ["The moments are spins alone, and a site's is that within a sphere whose radius is about 0.4 of its atom's shortest bond.", "A label such as La1 counts that element's sites, in the structure's order.", "r²SCAN can give a metal moments that are too large, or that the real one lacks, and can choose the wrong order."], "caution": "Some of these results are doubtful; see the notes after them.", "structure": {"cell": {"a": 3.729, "c": 8.989}, "sites": [["La", "1a", 0, 0, 0], ["La", "1b", 0.5, 0.5, 0.2995], ["Y", "1a", 0, 0, 0.5856], ["Ag", "1b", 0.5, 0.5, 0.7681]], "relaxed_in": "r²SCAN", "starting_structure": "a calculated one from the Alexandria database"}, "values": {"magnetic_order": "antiferromagnetic", "kind_of_order_is_decided_in_this_method": true, "net_moment_μB_per_formula_unit": 0.0, "site_moments_μB": {"La1": [0.37, -0.37], "Y": [0.26, -0.26]}, "list_of_orders": [{"order": "the ground state's order (spins opposed in none of the La1–Y pairs at 3.67 Å, none of the La1–La1 pairs at 3.75 Å and 1/5 of the La1–Y pairs at 5.25 Å)", "energy_meV_per_magnetic_atom": -21}, {"order": "spins opposed in all of the La1–Y pairs at 3.67 Å, none of the La1–La1 pairs at 3.75 Å and all of the La1–Y pairs at 5.25 Å", "energy_meV_per_magnetic_atom": 0}, {"order": "spins opposed in all of the La1–Y pairs at 3.67 Å, none of the La1–La1 pairs at 3.75 Å and all of the La1–Y pairs at 5.25 Å (0.3 μB on only half of the La and 0.3 μB on only half of the Y)", "energy_meV_per_magnetic_atom": 4.8}]}, "ground_state": {"method": "r²SCAN", "program": "dft", "energy_above_hull_meV_per_atom": 14}, "notes_on_the_results": {"notes": ["By their coarse meshes of k-points, the list's energies can be several meV off.", "Spins are parallel out to 3.73 Å, and opposed in 1/5 of the La1–Y pairs at 5.27 Å and in none of the La1–La1 pairs at 5.27 Å. The spins form (001) layers 3.7 to 5.3 Å apart, two up and two down.", "This is the lowest state found from 13 collinear starts. The list's distances and energies, per magnetic atom, are from rougher runs with fewer k-points, on the structure relaxed from parallel spins. With the two compared states relaxed and with the full k-points, this state lies 23 meV per magnetic atom below the state that parallel spins led to. Some spins of a parallel start turned over by themselves, so there is no relaxed parallel state to compare with. The list leaves out further states, from +24 up. The atoms that count as magnetic here are half of the La and all of the Y."]}}